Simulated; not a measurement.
{"formula": "Co2Ge3S3", "space_group": "R-3", "property": "surface energy and band edges", "of": {"face": "(0 1 -1 2)", "terminations": ["S, with Ge at 0.08 Å beneath it as cut", "Ge2S2, with Co2GeS at 0.84 Å beneath it as cut"]}, "method": {"name": "r²SCAN on a slab, with HSE06 for the band edges that are marked so", "program": "dft", "known_error": "In our tests on ten faces, ionisation energies were on average 0.4 eV off in HSE06 and 0.8 in r²SCAN, and up to 1.1 and 1.7 too low (MgO), and seven faces' affinities 0.3 and 0.4 eV off on average, and up to 0.9 and 1.2; the surface energy is untested."}, "notes": ["The slab has no spin, so any moment that Co would take up at the face is left out.", "The band edges given are the crystal's own.", "Broken Ge–S bonds may be left dangling, and a face that rebonds can have a far lower energy and other band edges.", "The surface stress is rough: in our test on one face of a metal, it went from 0.8 to 1.9 N/m with the mesh and the thickness.", "The slab's two sides differ, so its energy and stress are their means, and any pair of numbers is in the order of the terminations.", "The slab is bare and stoichiometric. A learned potential (PET-OMat) chose its cut and starting positions, from which r²SCAN relaxed it, with its middle held. A reconstruction may have been missed."], "caution": "Some of these results are doubtful; see the notes after them.", "structure": {"cell": {"a": 11.304, "c": 13.877}, "sites": [["Co", "6c", 0, 0, 0.2447], ["Co", "18f", 0.0004, 0.4981, 0.7563], ["Ge", "18f", 0.0109, 0.8376, 0.3396], ["Ge", "18f", 0.0602, 0.4557, 0.6057], ["S", "18f", 0.0189, 0.8381, 0.8345], ["S", "18f", 0.0538, 0.4529, 0.1002]], "relaxed_in": "r²SCAN", "starting_structure": "a calculated one from the Materials Project", "slab": {"atoms": 96, "thickness_A": 17.0, "surface_cell": {"a": 8.0, "b": 11.3, "gamma": 90.0}}}, "values": {"mean_surface_energy_J_per_m2": 1.27, "ionisation_energy_eV": [4.82, 4.84], "electron_affinity_eV": [4.07, 4.09], "ionisation_energy_hse06_eV": [5.0, 4.84], "electron_affinity_hse06_eV": [3.81, 3.65], "work_function_eV": [4.81, 4.83], "mean_tensile_surface_stress_averaged_over_directions_N_per_m": -0.3, "outer_atoms_move_out_from_slab_middle_A": [{"S": -0.18}, {"S": -0.07, "Ge": -0.09}]}, "ground_state": {"method": "r²SCAN", "program": "dft", "energy_above_hull_meV_per_atom": 0, "magnetic_order": "none"}, "notes_on_the_results": {"notes": ["The slab has next to no gap, because its faces have states of their own or charge passes between them. Moments or a larger reconstruction could open a gap and lower the energy.", "The band edges in HSE06 rest on its gap for the crystal, of 1.19 eV. If this gap lies between the filled and the empty d levels of Co, HSE06 may overstate it, since in pyrite it sets such levels over 1 eV farther apart than GW does (Zhang and Jiang, 2021, Front. Chem. 9, 747972).", "HSE06 was run on a mesh that is coarse for a slab with no gap, so its band edges are less sure.", "The cut breaks 4.4 Co–Ge (2.30 to 2.32 Å), 4.4 Co–S (2.23 to 2.27 Å) and 4.4 Ge–S (2.37 to 2.56 Å) bonds per nm², for the two new faces together.", "Another cut of this face gives 1.28 J/m², as the mean of its two sides.", "The remaining notes are on the crystal's structure and ground state.", "At its size, the gap in r²SCAN is typically 20 to 40% too narrow, by our tests, and can be under half the real one."]}, "run_times": {"this_property": ["The learned potential PET-OMat, first guess at the structure, which DFT may not use (32 atoms): 10 s on 4 vCPUs (Intel Xeon).", "The learned potential PET-OMat, screening and relaxations of candidate slabs, 4 runs: from 2.1 min (at most 128 atoms, 1 face) to 7.5 min (at most 128 atoms, 13 faces) on 16 vCPUs (AMD EPYC), summing to 15 min.", "r²SCAN single point, 38 runs: from 20 s (32 atoms, 80 k-points) to 17 min (192 atoms, 20 k-points, cell with vacuum) on 16 vCPUs (AMD EPYC), summing to 2.4 h.", "r²SCAN relaxation in a fixed cell, 14 runs (cell with vacuum): from 61 s (64 atoms, 6 k-points, 7 steps) to 8.1 min (128 atoms, 12 k-points, 5 steps) on 16 vCPUs (AMD EPYC), summing to 47 min.", "r²SCAN relaxation in a fixed cell, 2 runs (192 atoms, 12 k-points, cell with vacuum, 7 steps): 8.6 to 9.3 min each on 32 vCPUs (AMD EPYC).", "r²SCAN single point with band energies, 6 runs: from 6 s (32 atoms, 54 k-points, bands at 1 k-point) to 24 min (192 atoms, 20 k-points, bands at 14 k-points, cell with vacuum) on 16 vCPUs (AMD EPYC), summing to 63 min.", "r²SCAN single point with band energies (32 atoms, 32 k-points, bands at 1 k-point): 18 s on 4 vCPUs (AMD EPYC).", "HSE06 single point with band energies (32 atoms, 32 k-points, bands at 1 k-point): 50 s on 32 vCPUs (AMD EPYC).", "HSE06 single point (32 atoms, 32 k-points): 4.5 min on 16 vCPUs (AMD EPYC).", "HSE06 single point, 4 runs (64 atoms, cell with vacuum): from 5.3 min to 7.2 min (both of those: 6 k-points) on 16 vCPUs (AMD EPYC), summing to 26 min.", "Together these used 89 vCPU-hours.", "These runs were for 6 cuts of its faces together."]}}